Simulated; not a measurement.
{"formula": "Fr2RbIrF6", "space_group": "Fm-3m", "property": "relaxed structure and formation energy", "method": {"name": "r²SCAN", "program": "our DFT code", "known_error": "On oxides and halides in our tests, it missed measured formation enthalpies by 0.07 eV per atom and volumes by 1% on average."}, "notes": ["A learned potential took the relaxation's first steps, and DFT finished it. No distortion of lower symmetry was looked for, except any that an order of spins or orbitals brings, so the crystal may be unstable against one.", "The values with spin–orbit coupling rest on a further run, with no atom moved. All the others leave it out. In our tests on six compounds, our DFT code and VASP differed by 0.01 eV per atom on average in the coupling's effect on the formation energy.", "The hull is built from a list of measured and predicted phases of these elements, in the same method. Most of those were relaxed by a learned potential and then loosely by DFT, which in a few left the potential's cell as it was.", "The formation energy is relative to bcc Fr (a calculated form, as the solid has never been made), bcc Rb, fcc Ir and F₂ molecules.", "Our list of phases has no other structure of this formula, so none was compared.", "Nearly all the compounds of Fr from which the hull is built are copies of like elements' compounds, so a missing competing phase is likelier than usual.", "Francium has no stable isotope, so this crystal is radioactive.", "In our tests on compounds of Rh, Ir, Pd, Pt or Au with oxygen or a halogen, the gap in r²SCAN was typically 30 to 50% narrower than HSE06's, which may itself be too wide.", "With spin–orbit coupling a gap in r²SCAN is usually too narrow, so it needn't be nearer the real one than the gap without."], "structure": {"cell": {"a": 9.364}, "sites": [["Fr", "8c", 0.25, 0.25, 0.25], ["Rb", "4a", 0, 0, 0], ["Ir", "4b", 0.5, 0.5, 0.5], ["F", "24e", 0.2844, 0, 0]], "relaxed_in": "r²SCAN", "before_relaxation": {"source": "a guess, made by putting other elements into another crystal's structure, with its cell estimated from like compounds, by learned potentials and a fit to DFT's volumes", "space_group": "Fm-3m", "cell": {"a": 9.411}, "sites": [["Fr", "8c", 0.25, 0.25, 0.25], ["Rb", "4a", 0, 0, 0], ["Ir", "4b", 0.5, 0.5, 0.5], ["F", "24e", 0.2829, 0, 0]]}}, "values": {"formation_energy_eV_per_atom": -2.501, "energy_above_hull_meV_per_atom": 0, "band_gap_eV": 3.09, "gap_is_direct": true, "least_direct_gap_eV": 3.09, "density_g_per_cm3": 6.78, "volume_Å3_per_atom": 20.53, "magnetic_order": "none", "formation_energy_with_spin_orbit_eV_per_atom": -2.511, "band_gap_with_spin_orbit_eV": 2.76, "least_direct_gap_with_spin_orbit_eV": 2.76, "dimensions_of_bonding": 3, "is_polar": false, "nearest_neighbours_Å": {"Ir–F": 2.02, "Rb–F": 2.66, "Fr–F": 3.33}, "neighbours": {"Fr": "12 F at 3.33 Å [FrF₁₂ cuboctahedron]", "Rb": "6 F at 2.66 Å [RbF₆ octahedron]", "Ir": "6 F at 2.02 Å [IrF₆ octahedron]", "F": "1 Ir at 2.02 Å, 1 Rb at 2.66 Å and 4 Fr at 3.33 Å"}, "lowest_mixture_of_other_formulas": [{"formula": "Fr3IrF7", "space_group": "P4/mbm", "share_of_atoms": 0.55, "formation_energy_eV_per_atom": -2.475, "structure_is_by_analogy": true}, {"formula": "Fr2IrF6", "space_group": "P-3m1", "share_of_atoms": 0.225, "formation_energy_eV_per_atom": -2.406, "structure_is_by_analogy": true}, {"formula": "RbF", "space_group": "Fm-3m", "share_of_atoms": 0.2, "formation_energy_eV_per_atom": -2.87, "structure_is_from": "the Materials Project"}, {"formula": "Ir", "share_of_atoms": 0.025}], "energy_above_that_mixture_meV_per_atom": -24}, "notes_on_the_results": {"notes": ["The relaxed crystal is itself among the listed phases, one built by analogy with a form of Cs₂RbIrF₆.", "No moments survive from a start with parallel spins.", "The band gap is direct, at X. The valence bands are as high at W, to within 0.01 eV."]}, "run_times": {"relaxation_and_ground_state": ["The learned potential PET-MAD, first guess at the structure, which DFT may not use (10 atoms): 13 s on 4 vCPUs (AMD EPYC).", "Our DFT code, r²SCAN single point, 3 runs (10 atoms): from 4 s (6×6×6 k-mesh) to 12 s (4×4×4 k-mesh, spin-polarised) on 4 vCPUs, summing to 22 s.", "Our DFT code, r²SCAN relaxation (10 atoms, 4×4×4 k-mesh, 4 steps): 8 s on 4 vCPUs (AMD EPYC).", "Our DFT code, r²SCAN single point with band energies, 2 runs (10 atoms, 4×4×4 k-mesh): 4 s (bands at 33 k-points) and 11 s (bands at 17 k-points) on 4 vCPUs.", "Our DFT code, r²SCAN+SOC single point with band energies (10 atoms, 3×3×3 k-mesh, bands at 8 k-points): 51 s on 4 vCPUs (Intel Xeon).", "Our DFT code, r²SCAN+SOC single point with band energies (10 atoms, 3×3×3 k-mesh, with a search for the band edges over many further k-points): 26 s on 16 vCPUs (AMD EPYC).", "Together these used 14 vCPU-minutes."]}}